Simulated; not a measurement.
{"formula": "La3RuPd", "space_group": "P-1", "property": "Bader charges", "method": {"name": "r²SCAN, with Bader's analysis of the density", "program": "our DFT code", "known_error": "In our tests on over 100 crystals, our DFT code's and VASP's mean charges of an element differed by 0.01 e in the median, and by about 0.3 e at most, in perchlorates, where our DFT code's match a calculation with all the electrons."}, "notes": ["Sites are numbered by element in the order of the structure's list, and are given only where an element's atoms differ by 0.05 e or more.", "A Bader charge is not an oxidation state: in a salt it's usually smaller, and in an alloy it also counts how the atoms share the space.", "Our own script averages the atoms' charges, and gives any maximum of the density on a bond between two like atoms of a non-metal or metalloid to those atoms.", "Electrons between the atoms, as in an electride, count as an atom's unless the density has a maximum there."], "values": {"mean_charges_e": {"La": 1.01, "Ru": -1.58, "Pd": -1.44}, "charges_of_unlike_sites_e": {"La1": 1.03, "La2": 1.03, "La3": 0.95}, "mean_basin_volumes_Å3": {"La": 28.2, "Ru": 28.1, "Pd": 30.4}}, "structure": {"cell": {"a": 6.549, "b": 6.516, "c": 7.657, "alpha": 78.21, "beta": 89.5, "gamma": 63.93}, "sites": [["La", "2i", 0.071, 0.1529, 0.1544], ["La", "2i", 0.262, 0.1918, 0.6657], ["La", "2i", 0.4226, 0.4888, 0.23], ["Ru", "2i", 0.3821, 0.8819, 0.9621], ["Pd", "2i", 0.1781, 0.7744, 0.5003]], "relaxed_in": "r²SCAN", "starting_structure": "a calculated one from the Alexandria database"}, "ground_state": {"method": "r²SCAN", "program": "our DFT code", "energy_above_hull_meV_per_atom": 52, "magnetic_order": "none"}, "run_times": {"this_property": ["Our DFT code, r²SCAN single point with Bader charges (10 atoms, 336 k-points): 45 s on 16 vCPUs (Intel Xeon)."]}}